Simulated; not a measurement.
{"formula": "Cs3Mo2O7Br", "space_group": "P6_3/mmc", "property": "orbital make-up of the electronic states", "method": {"name": "r²SCAN, with Löwdin's projections of the states", "program": "our DFT code", "known_error": "In our tests on 61 crystals, our DFT code and VASP agreed within 0.05 eV on a centre and 1 point on a share nine times in ten, but another choice of orbitals often changes a share by 10 to 60% of itself, and typically moves a centre by 0.1 eV, or by 0.3 for an early metal's d and 0.7 for a metal's p."}, "notes": ["Our DFT code projects the states on free atoms' orbitals, made orthogonal by Löwdin's method, and our own script averages over energy, so counts and shares are approximate.", "A shell's centre is the mean energy of the middle 80% of its filled states, over all its element's atoms, and its marks are the means around their 10% and 90% points. Its count includes its share of the bonds, so a formally empty shell has one too.", "What a shell has below the lowest energy that is counted, as in the 2s bands of N, O and F, is left out, so its count can be short.", "Energies are from the valence-band top, and states are counted down to −12 eV, or −17 for Cs 5p. A shell may have gaps between its marks, so its centre is a mean and needn't be a level. Weight in a distant band can pull a mark far out, and the centre too.", "The shares of the highest filled and the lowest empty state are means over any states that are degenerate with them. Those within 0.3 eV can differ, since a flatter band nearby can outweigh that state.", "The rest of the states lies in shells that aren't named, such as most elements' outer s, or in no orbital, as between the atoms. Most metals' empty p shells aren't projected on, so their neighbours' counts and shares take in part of that weight.", "The empty d shell of Cs isn't projected on, so the other atoms' shares take in part of that weight.", "These states are calculated without spin–orbit coupling, which would split Br 4p and Cs 5p.", "The remaining notes are on the crystal's structure and ground state.", "In a wide-gap oxide of Ti, V, Nb, Ta, Mo or W, the gap in r²SCAN is typically 0 to 15% below the measured edge of absorption, by our tests."], "values": {"filled_shells": {"Cs 5p": {"electrons_per_atom": 6.0, "centre_eV": -6.35, "lower_mark_eV": -6.9, "upper_mark_eV": -5.5}, "Mo 4d": {"electrons_per_atom": 3.5, "centre_eV": -4.14, "lower_mark_eV": -5.6, "upper_mark_eV": -3.4}, "O 2p": {"electrons_per_atom": 4.8, "centre_eV": -2.55, "lower_mark_eV": -4.8, "upper_mark_eV": -1.3}, "Br 4p": {"electrons_per_atom": 5.8, "centre_eV": -0.09, "lower_mark_eV": -0.4, "upper_mark_eV": 0.0}}, "shares_within_0.3_eV_of_the_valence_band_top_percent": {"Br 4p": 92, "O 2p": 4, "the rest": 4}, "shares_within_0.3_eV_of_the_conduction_band_bottom_percent": {"Mo 4d": 56, "O 2p": 37, "the rest": 6}, "shares_of_the_highest_filled_state_percent": {"Br 4p": 93, "O 2p": 5, "the rest": 2}, "shares_of_the_lowest_empty_state_percent": {"Mo 4d": 55, "O 2p": 36, "the rest": 9}}, "structure": {"cell": {"a": 6.428, "c": 16.622}, "sites": [["Cs", "2c", "1/3", "2/3", 0.25], ["Cs", "4f", "1/3", "2/3", 0.5419], ["Mo", "4e", 0, 0, 0.1363], ["O", "2b", 0, 0, 0.25], ["O", "12k", 0.1462, 0.2924, 0.0997], ["Br", "2d", "1/3", "2/3", 0.75]], "relaxed_in": "r²SCAN", "starting_structure": "a measured one from the Crystallography Open Database"}, "ground_state": {"method": "r²SCAN", "program": "our DFT code", "energy_above_hull_meV_per_atom": 0, "magnetic_order": "none"}, "notes_on_the_results": {"notes": ["The highest energy at which Cs 5p holds most of the states is −5.99 eV, and the next band begins 0.05 eV above that."]}, "run_times": {"this_property": ["Our DFT code, r²SCAN single point with density of states (26 atoms, 75 k-points, 400-point k-mesh for the density of states): 41 s on 16 vCPUs (AMD EPYC)."]}}